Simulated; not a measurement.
{"fragment": "CHOH", "formula": "CH2O", "covered_by": "O*, 10 in the cell, or 9.8 a nm²", "face": "Ru(0001)", "about": "Part of a network of reactions for the thermal atomic layer deposition of Ru on itself. The slab was cut from the crystal at rev-vdW-DF2's lattice (a = 2.711, c = 4.276 Å), and is 6.4 Å thick, with its lowest 50% of atoms held. In rev-vdW-DF2's tests of this slab with Cl, CO and an adatom, a finer k-mesh than the energies' moved an energy of adsorption by up to 0.01 eV (0.5%), a wider cell (where the site was the same) by 0.01 eV (0.6%), and more held layers by 0.07 eV (3.3%), where the percentages are of those energies' mean size.", "method": "Plane-wave PAW DFT in our DFT code. rev-vdW-DF2 made the structures and vibrations, from starts that learned potentials proposed, and r²SCAN+rVV10, optB88-vdW and RPBE are single points on those structures. optB88-vdW is close kin to rev-vdW-DF2, so their agreement shows little. RPBE has no dispersion, so it binds large fragments too weakly, to the slab and to each other. A star marks what is adsorbed. Energies are electronic, with no zero-point energy unless they say so. PET-MAD ran with D3 dispersion. The slab is Ru64, with its lowest 32 atoms held, in a cell of 1.02 nm² by 22.5 Å, with a dipole correction. Its k-mesh is 2×2 shifted for structures and 3×3 shifted for energies, which are extrapolated from a Gaussian smearing of 0.2 eV. Each energy had a search for lower electronic states. rev-vdW-DF2's also tested for a magnet, and the other methods have spin only where it found one. In a bond or a structure the slab's atoms are marked (s) and the layer's (l), and z is from the slab's highest atom under the layer alone. Atoms count as bonded within 1.22 times the sum of their covalent radii plus 0.1 Å, and hollows of different stacking aren't told apart. Wavenumbers are with the slab held still, so by the reduced mass the stretch of a bond to one of its atoms is too low, by up to about half where that atom is much the lighter. The layer is held still too, so the stretch of a heavy atom's bond to one of its light atoms can be several times too low. The layer's copies are spectators, and whatever the equation names is added to them. Every structure has that same count, which stay whole on the slab but are arranged anew, and its energy is taken against the layer alone, as its own search arranged it, which needn't be the lowest way. What is added can squeeze the spectators into the rest of a small cell, which can cost more than on a wide face at this coverage. Only a metal atom that is added, bare or in a complex, may bond to spectators, and not if one of its ligands is their like. Any other bond to one counts as another species, and so as another step. Whether such a layer would form, or last at a process's temperature, isn't tested here.", "the_layer_alone_in_rev-vdW-DF2": {"copies_by_their_bonds": {"O to 3 Ru": 10}}, "known_errors": ["Against 9 binding energies of H, O and small molecules on Ru, Rh and Ir, derived from measurements, the mean absolute error was 0.33 eV (29% of the mean size) in rev-vdW-DF2, 0.49 (43%) in r²SCAN+rVV10, 0.33 (29%) in optB88-vdW and 0.29 (25%) in RPBE. In rev-vdW-DF2, all of them were too strong. RPBE's error is mostly that of NH₃ and two alkanes, which it binds too weakly or not at all. In rev-vdW-DF2, 7 differences between them of over 0.2 eV (0.61 on average) were 25% off, and 100% had the right sign. So rev-vdW-DF2 missed our pass mark (0.2 eV and 25%, with differences under 50% off and 85% right in sign). Trends between faces are barely tested. No measured case had a halogen, a precursor or a large ligand, or was on Mo or a compound.", "That check is of clean faces. Among spectators only two values were checked, water's binding among O on Ru and CO's barrier to burning among O on Rh (with 0.44 of a layer, against the measured 0.5), and the mean absolute error was 0.18 eV (20% of the mean size) in rev-vdW-DF2, 0.33 (37%) in r²SCAN+rVV10, 0.18 (21%) in optB88-vdW and 0.27 (30%) in RPBE. These are too few for a pass.", "A lower arrangement may exist. A fragment that is no step's reactant has seldom had such a start.", "Of 161 random states and tops on covered faces, a search twice as long from another seed found one lower by over 0.1 eV for 29 (18%), by 1.12 eV at most, and only a higher one for 25. It found one for 1 of the 2 that had none.", "In 14 random cases with no spin in the narrower cells, VASP's r²SCAN+rVV10 gave the saddles' heights over their two ends within 0.008 eV of this program's on average (1.0% of their mean size), and 0.04 eV at worst."], "search": "The learned potential PET-MAD relaxed 72 starts, and then 32 changes to the lowest. Some were set aside, as it bonded to a spectator (11 starts). Another learned potential relaxed the lowest again. DFT relaxed 5 of the proposed structures.", "reaction": "CH4(g) + H2O(g) → CHOH* + 2 H2(g)", "its_energy_eV": {"covered": {"rev-vdW-DF2": 1.32, "r²SCAN+rVV10": 1.41, "optB88-vdW": 1.3, "RPBE": 2.12, "range": "0.82 eV, 53% of their mean size (0.11 eV without RPBE)", "signs": "agree"}, "clean": {"rev-vdW-DF2": 1.15, "r²SCAN+rVV10": 1.19, "optB88-vdW": 1.17, "RPBE": 1.98}}, "rise_from_the_clean_face_eV": {"rev-vdW-DF2": 0.18, "r²SCAN+rVV10": 0.22, "optB88-vdW": 0.13, "RPBE": 0.14, "range": "0.09 eV, 54% of their mean size (0.09 eV without RPBE)", "signs": "agree"}, "in_rev-vdW-DF2": {"bonded": "C to 1 Ru", "bonded_on_the_clean_face": "C to 2 Ru; O to 1 Ru", "bonds_to_the_slab_Å": {"C1–Ru(s)": [1.99]}, "own_bonds_Å": {"C1–H2": 1.1, "C1–O3": 1.29, "O3–H4": 1.01}, "bader_charge_e": 0.17, "bader_charges_e": {"C1": 0.54, "H2": 0.09, "O3": -1.08, "H4": 0.62}, "work_function_eV": {"the_layer_alone": 6.38, "with_it": 6.03}, "wavenumbers_cm-1": "80 150 181 321 529 733 1022 1246 1335 1417 2917 2965", "to_the_nearest_spectators_Å": ["H4–O(l) 1.67", "H4–O(l) 3.14", "C1–O(l) 3.25"], "structure_Å": "C1 0.00 0.00 1.94; H2 0.05 -0.96 2.49; O3 -0.03 0.97 2.80; H4 -0.09 1.88 2.35; Ru(s) -0.06 0.02 -0.05; O(l) -0.17 3.08 1.20; O(l) 2.52 3.18 1.18; O(l) -2.80 -1.44 1.17"}, "doubts": ["Some of these results are doubtful; see the notes after them."], "notes_on_the_results": {"doubts": ["In rev-vdW-DF2 1 of 4 starts of CHOH* on the clean face didn't stay as they were. The lowest of those became COH* + H*, 0.90 eV below the given state, which may be short-lived."]}, "run_times": ["a search for a fragment's layers with the learned potential PET-MAD (82 atoms): 707 s on 16 vCPUs (AMD EPYC).", "anneals by molecular dynamics, and relaxations with a learned potential, and not DFT (74 atoms): 107 s on one shared H100.", "relaxations with a learned potential, and not DFT, 2 runs (74 to 78 atoms): 1 s each on one shared H100.", "rev-vdW-DF2 relaxation of a slab in our DFT code, 9 runs (74 to 78 atoms): 36 to 181 s each on 16 vCPUs (AMD EPYC, Intel Xeon).", "rev-vdW-DF2 single point on a slab in our DFT code, with a search for lower electronic states, 3 runs (74 to 78 atoms): 18 to 630 s each on 16 vCPUs (AMD EPYC, Intel Xeon).", "a search for a fragment's poses with the learned potential PET-MAD (68 atoms): 105 s on 16 vCPUs (AMD EPYC).", "a search for a fragment's poses among spectators with the learned potential PET-MAD (78 atoms): 334 s on 16 vCPUs (AMD EPYC).", "r²SCAN+rVV10 single point on a slab in our DFT code, with a search for lower electronic states, 2 runs (74 to 78 atoms): 125 to 343 s each on 16 vCPUs (AMD EPYC).", "optB88-vdW single point on a slab in our DFT code, with a search for lower electronic states, 2 runs (74 to 78 atoms): 40 to 64 s each on 16 vCPUs (AMD EPYC).", "RPBE single point on a slab in our DFT code, with a search for lower electronic states, 2 runs (74 to 78 atoms): 33 to 43 s each on 16 vCPUs (AMD EPYC).", "rev-vdW-DF2 force constants of an adsorbate by finite differences in our DFT code (78 atoms): 529 s on 16 vCPUs (AMD EPYC)."]}